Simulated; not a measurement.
{"material": "amorphous SiO₂/largely crystalline HfO₂ with an oxide layer of 50% Ac and 50% Ce, at 3.6×10¹⁴ cations/cm²", "family": "thinner and thicker dipole layers between amorphous silica and largely crystalline hafnia", "design": {"dopant": "Ce", "codopant": "Ac", "share": 50, "cations": 4}, "added_cations_1e14_per_cm2": {"Ac": 1.81, "Ce": 1.81}, "method": "Learned potentials made this structure. NEP89 quenched the two films, and PET-MAD relaxed them, and then, with every mass set to 25 u, melted the middle of the stack at 5000 K, held it at 3200 K for 4.5 ps, cooled it to 1400 K in 9 ps and then to 100 K, and relaxed it. r²SCAN at 500 eV (PAW, Γ point, dipole correction) then relaxed it for up to 12 steps, towards 0.12 eV/Å. Atoms tagged 0 stayed where the potentials put them, and those tagged 2 moved as one body. The undoped stacks' and crystalline oxides' values were calculated beforehand in the DFT code, with the same PAW files. A threshold shift is the vacuum step of a blank, which is the same stack with a layer of HfO₂, less this stack's. The blank's layer has as many cations as this one. What HSE06 adds to the blank is taken from a blank with eight. No cell was tested for whether bonds still join the silica to the hafnia.", "check_against_measurements": "At this dose the method failed its check. With La, Al and Y, mean shifts from the blank were 0.165 V off, where predicting no shift gives 0.166, though the three came out in the measured order. From the stack with no layer, which wasn't the check's zero, they were 0.05 V off. The measured values were interpolated or scaled from other doses, and the other elements and quantities are unchecked at this one. No measured shift was compared for Ac. No measured shift was compared for Ce.", "limits": "There is no silicon channel, gate metal or fixed charge, and the layer was put at the interface by hand. The potentials have no explicit long-range electrostatics. PET-MAD's energies favour large dipoles more than r²SCAN's do, so it probably exaggerates differences between layers. The slab's free faces can set its gap. The melt's height is fixed by an assumed volume for each oxide, which the added thickness mostly repeats.", "note": "This is one small glass. Its step scatters from glass to glass by 0.6 to 1.2 V, depending on the layer, so only the mean of many is a prediction. A state's shares are as the DFT code divides it among the atoms, and another division would give other shares.", "zero_of_the_shifts": "The blank only adds HfO₂ to HfO₂, which should shift nothing, yet its vacuum step lies 0.21 ± 0.05 V from that of the stack with no layer, for an unknown cause. So the zero of these shifts is unsure by about that much, and those from the blank were mostly more negative than the measured ones.", "threshold_shift_of_all_cells_V": {"mean": -0.385, "standard_error": 0.079, "cells": 124, "mean_from_the_stack_with_no_layer": -0.179}, "r2SCAN": {"vacuum_step_hafnia_less_silica_eV": -1.831, "slab_gap_eV": 1.367, "highest_filled_state_shares": {"O": 0.94, "Si": 0.03, "Hf": 0.0, "Ce": 0.01, "Ac": 0.02}, "lowest_empty_state_shares": {"O": 0.04, "Si": 0.0, "Hf": 0.0, "Ce": 0.96, "Ac": 0.0}, "threshold_shift_V": 0.844, "largest_force_left_eV_per_angstrom": 0.068, "dopants": {"Ac": {"effective_coordination_number": 5.29, "oxygen_bond_angstrom": 2.551, "share_of_its_oxygens_on_Si": 0.83, "share_of_its_oxygens_on_Hf": 0.33}, "Ce": {"effective_coordination_number": 4.66, "oxygen_bond_angstrom": 2.216, "share_of_its_oxygens_on_Si": 0.91, "share_of_its_oxygens_on_Hf": 0.27}}, "Si_O_Si_bridges": 39, "oxygens_on_one_Si": 18, "O_O_bonds": 0}, "structure_from_the_learned_potentials": {"cell_angstrom": [10.5, 10.5, 28.0], "elements": "O O Si O O O O O O Si Si O Si Si Si O O O Si O O O Si O O O Si Si O O Si O O O Si O Si O O Si O O O O O Si O Si O Si Si O O Si Si Si O O O O O Si O O O O Si Si O O O O Hf Hf O Hf O O Hf O Hf O O Hf Hf O Hf O Hf O O O O O O Hf O O O O O Hf O Hf O O Hf Hf O O Hf O O O O O O O O O Hf O O O O Hf O O Hf Hf Hf O O Hf O Hf Hf O O O O O Hf O O Ce O O Ac Ce O O Ac O O", "tags": "10000100011111010100010000011110100100011101110110011100100100010010101011121212111122212122221111112211112121212221212212112212111122222222112211111111111", "positions_angstrom": [[5.317, 4.437, 10.061], [2.27, 1.735, 8.334], [4.449, 5.534, 6.136], [8.019, 7.15, 5.143], [8.524, 3.012, 6.368], [1.014, 3.841, 10.142], [5.318, 6.712, 5.395], [0.569, 9.319, 8.584], [6.514, 10.289, 7.634], [2.942, 0.762, 9.507], [2.837, 5.771, 12.312], [5.908, 9.18, 9.786], [3.031, 9.954, 14.882], [1.942, 0.897, 12.455], [6.81, 8.898, 8.451], [10.385, 8.748, 18.553], [5.598, 1.404, 5.771], [8.341, 8.99, 9.051], [6.651, 0.181, 6.036], [6.735, 7.722, 7.341], [9.37, 0.597, 7.787], [1.646, 5.102, 13.263], [8.494, 4.187, 7.481], [1.124, 5.967, 8.259], [9.398, 8.479, 6.834], [2.342, 7.92, 7.112], [1.857, 1.486, 6.746], [9.86, 3.92, 10.061], [4.474, 1.07, 9.95], [9.928, 5.574, 10.249], [7.593, 2.197, 11.554], [7.057, 4.287, 8.181], [10.01, 2.39, 15.302], [2.818, 5.676, 6.042], [5.484, 4.293, 8.526], [7.973, 1.356, 12.868], [4.62, 2.615, 6.268], [8.17, 0.663, 5.599], [8.886, 5.684, 7.064], [8.75, 7.397, 14.514], [0.546, 1.604, 12.828], [3.904, 4.568, 12.073], [1.88, 10.378, 6.514], [9.769, 8.055, 15.642], [1.948, 10.091, 13.58], [1.056, 5.502, 9.841], [4.791, 5.529, 7.731], [5.635, 3.663, 15.591], [5.612, 10.343, 12.025], [1.972, 9.331, 7.747], [1.638, 6.504, 6.792], [8.848, 3.156, 11.069], [1.278, 0.756, 17.217], [5.471, 4.55, 11.664], [9.27, 1.555, 6.464], [6.573, 7.714, 5.722], [3.321, 1.689, 12.714], [0.367, 1.914, 6.187], [4.869, 4.063, 5.536], [7.061, 1.226, 10.339], [4.868, 2.918, 7.87], [9.285, 6.987, 6.182], [3.149, 9.836, 8.739], [6.275, 3.108, 12.031], [9.59, 3.572, 8.509], [6.321, 9.27, 5.249], [5.761, 0.216, 10.466], [9.541, 9.507, 8.09], [2.01, 0.56, 10.838], [3.066, 2.214, 5.949], [2.119, 6.171, 10.84], [0.346, 6.641, 5.791], [4.795, 4.574, 18.702], [8.334, 4.486, 18.751], [8.612, 8.507, 13.342], [3.121, 0.933, 21.319], [6.696, 0.294, 19.116], [8.371, 10.024, 20.841], [4.763, 9.858, 18.715], [6.62, 7.619, 22.854], [10.189, 2.143, 17.35], [6.505, 2.216, 15.527], [10.112, 5.966, 19.218], [6.751, 1.787, 17.521], [10.121, 6.18, 21.331], [3.117, 4.806, 22.804], [8.374, 3.516, 22.427], [4.72, 3.312, 16.952], [4.872, 8.767, 22.425], [7.198, 7.422, 15.153], [1.372, 7.296, 21.038], [4.87, 2.051, 21.034], [4.871, 7.298, 21.036], [3.119, 10.057, 22.787], [5.213, 8.311, 17.558], [8.542, 9.824, 18.699], [10.234, 3.491, 18.891], [8.52, 5.743, 17.181], [3.151, 1.013, 15.437], [1.428, 3.357, 16.966], [10.119, 7.618, 22.853], [3.121, 6.18, 21.331], [3.099, 0.75, 19.14], [1.418, 4.682, 18.658], [7.977, 8.121, 17.909], [6.505, 4.947, 15.867], [6.62, 6.183, 21.328], [3.06, 1.962, 17.293], [10.125, 2.366, 22.847], [4.895, 0.791, 17.387], [8.371, 8.77, 22.425], [6.471, 3.263, 18.927], [8.376, 4.775, 20.848], [1.375, 2.05, 21.029], [1.366, 10.022, 20.84], [8.357, 3.039, 17.357], [6.623, 10.062, 22.797], [10.111, 0.737, 19.198], [4.876, 10.023, 20.841], [10.126, 4.808, 22.805], [1.374, 10.049, 18.785], [3.121, 2.363, 22.854], [6.581, 5.844, 19.045], [2.941, 8.733, 18.771], [4.866, 4.772, 20.848], [4.87, 3.516, 22.429], [1.359, 6.299, 17.233], [6.621, 4.809, 22.799], [3.192, 7.334, 17.358], [6.6, 6.723, 16.982], [9.926, 7.133, 17.444], [3.121, 5.988, 19.186], [8.37, 7.299, 21.036], [10.123, 0.931, 21.321], [6.621, 2.369, 22.85], [1.371, 8.766, 22.425], [6.621, 0.933, 21.322], [3.123, 7.616, 22.857], [10.12, 10.06, 22.796], [8.372, 2.05, 21.034], [4.699, 3.472, 14.323], [3.093, 3.43, 18.87], [1.374, 3.515, 22.427], [1.371, 4.771, 20.845], [6.268, 5.828, 12.143], [0.088, 4.117, 14.17], [2.669, 8.767, 15.947], [4.551, 9.732, 14.339], [9.588, 0.172, 14.136], [5.111, 1.428, 13.689], [4.603, 5.94, 17.13], [3.581, 7.054, 12.896], [5.748, 7.966, 12.987], [8.477, 0.533, 17.1], [9.323, 5.873, 14.236]]}, "structure_after_r2SCAN": {"cell_angstrom": [10.5, 10.5, 28.0], "elements": "O O Si O O O O O O Si Si O Si Si Si O O O Si O O O Si O O O Si Si O O Si O O O Si O Si O O Si O O O O O Si O Si O Si Si O O Si Si Si O O O O O Si O O O O Si Si O O O O Hf Hf O Hf O O Hf O Hf O O Hf Hf O Hf O Hf O O O O O O Hf O O O O O Hf O Hf O O Hf Hf O O Hf O O O O O O O O O Hf O O O O Hf O O Hf Hf Hf O O Hf O Hf Hf O O O O O Hf O O Ce O O Ac Ce O O Ac O O", "tags": "10000100011111010100010000011110100100011101110110011100100100010010101011121212111122212122221111112211112121212221212212112212111122222222112211111111111", "positions_angstrom": [[5.307, 4.464, 10.05], [2.27, 1.735, 8.334], [4.449, 5.534, 6.136], [8.019, 7.15, 5.143], [8.524, 3.012, 6.368], [0.965, 3.95, 10.214], [5.318, 6.712, 5.395], [0.569, 9.319, 8.584], [6.514, 10.289, 7.634], [2.965, 0.777, 9.485], [2.735, 5.873, 12.285], [5.934, 9.236, 9.806], [2.991, 10.246, 14.818], [1.936, 1.15, 12.374], [6.81, 8.898, 8.451], [10.44, 9.07, 18.294], [5.598, 1.404, 5.771], [8.342, 8.991, 9.052], [6.651, 0.181, 6.036], [6.735, 7.722, 7.341], [9.37, 0.597, 7.787], [1.509, 5.158, 13.153], [8.494, 4.187, 7.481], [1.124, 5.967, 8.259], [9.398, 8.479, 6.834], [2.342, 7.92, 7.112], [1.857, 1.486, 6.746], [9.824, 4.014, 10.034], [4.501, 1.104, 9.889], [9.862, 5.666, 10.185], [7.56, 2.305, 11.535], [7.057, 4.287, 8.181], [10.048, 2.702, 15.124], [2.818, 5.676, 6.042], [5.484, 4.293, 8.526], [8.001, 1.552, 12.876], [4.62, 2.615, 6.268], [8.17, 0.663, 5.599], [8.886, 5.684, 7.064], [8.726, 7.546, 14.274], [0.545, 1.92, 12.668], [3.776, 4.679, 11.937], [1.88, 10.378, 6.514], [9.784, 8.181, 15.385], [1.857, 10.407, 13.559], [1.009, 5.604, 9.848], [4.791, 5.529, 7.731], [5.626, 3.962, 15.455], [5.639, 10.529, 12.009], [1.972, 9.331, 7.747], [1.638, 6.504, 6.792], [8.817, 3.316, 11.103], [1.304, 1.051, 17.036], [5.372, 4.623, 11.656], [9.27, 1.555, 6.464], [6.573, 7.714, 5.722], [3.323, 1.913, 12.617], [0.367, 1.914, 6.187], [4.869, 4.063, 5.536], [7.106, 1.314, 10.305], [4.868, 2.918, 7.87], [9.285, 6.987, 6.182], [3.149, 9.836, 8.739], [6.223, 3.18, 11.983], [9.59, 3.572, 8.509], [6.321, 9.27, 5.249], [5.799, 0.3, 10.437], [9.541, 9.507, 8.09], [2.024, 0.638, 10.814], [3.066, 2.214, 5.949], [2.022, 6.34, 10.833], [0.346, 6.641, 5.791], [4.833, 4.885, 18.516], [8.371, 4.792, 18.577], [8.582, 8.696, 13.144], [3.163, 1.252, 21.15], [6.758, 0.591, 18.95], [8.412, 10.344, 20.671], [4.81, 10.186, 18.553], [6.661, 7.939, 22.685], [10.262, 2.472, 17.182], [6.474, 2.505, 15.425], [10.143, 6.29, 19.054], [6.839, 2.062, 17.364], [10.162, 6.5, 21.161], [3.158, 5.126, 22.635], [8.416, 3.835, 22.258], [4.608, 3.67, 16.743], [4.914, 9.087, 22.256], [7.2, 7.607, 14.973], [1.414, 7.616, 20.869], [4.911, 2.371, 20.865], [4.913, 7.618, 20.867], [3.16, 10.376, 22.618], [5.258, 8.644, 17.408], [8.605, 10.113, 18.526], [10.262, 3.814, 18.749], [8.572, 6.035, 17.018], [3.208, 1.311, 15.321], [1.48, 3.635, 16.904], [10.161, 7.938, 22.684], [3.163, 6.499, 21.162], [3.125, 1.074, 18.974], [1.455, 4.985, 18.515], [8.035, 8.42, 17.726], [6.54, 5.169, 15.883], [6.662, 6.502, 21.158], [3.085, 2.288, 17.175], [10.166, 2.686, 22.678], [4.948, 1.13, 17.25], [8.413, 9.09, 22.256], [6.482, 3.565, 18.72], [8.418, 5.094, 20.678], [1.417, 2.37, 20.859], [1.408, 10.342, 20.671], [8.419, 3.313, 17.218], [6.665, 10.382, 22.628], [10.156, 1.047, 19.027], [4.918, 10.343, 20.672], [10.167, 5.128, 22.636], [1.422, 10.351, 18.604], [3.163, 2.682, 22.685], [6.623, 6.16, 18.889], [3.003, 9.055, 18.671], [4.908, 5.092, 20.679], [4.912, 3.835, 22.26], [1.41, 6.597, 17.11], [6.663, 5.129, 22.63], [3.217, 7.641, 17.263], [6.636, 7.037, 16.845], [9.984, 7.411, 17.249], [3.172, 6.317, 19.029], [8.411, 7.619, 20.867], [10.164, 1.251, 21.152], [6.662, 2.688, 22.681], [1.413, 9.086, 22.256], [6.662, 1.253, 21.153], [3.165, 7.936, 22.687], [10.162, 10.38, 22.626], [8.414, 2.37, 20.865], [4.789, 3.793, 14.118], [3.151, 3.755, 18.777], [1.415, 3.835, 22.257], [1.413, 5.091, 20.676], [6.185, 5.89, 12.124], [-0.219, 4.122, 13.578], [2.579, 9.13, 15.93], [4.467, 9.933, 14.233], [9.638, 0.249, 14.066], [5.099, 1.626, 13.644], [4.631, 6.286, 16.97], [3.462, 7.125, 12.941], [5.662, 8.087, 12.85], [8.529, 0.786, 16.902], [9.213, 6.019, 13.907]]}, "run_times": ["melt and quench of 2 cells with the learned potential PET-MAD, 64 runs (155 atoms): 1,849 to 4,348 s each on 4 vCPUs (AMD EPYC, Intel Xeon).", "r²SCAN relaxation, 128 runs (155 atoms): 403 to 8,822 s each on 16 vCPUs (AMD EPYC, Intel Xeon).", "HSE06 single point, 4 runs (155 atoms): 722 to 1,228 s each on 16 vCPUs (AMD EPYC, Intel Xeon)."]}